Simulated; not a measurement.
{"material": "Cu₂WS₄ on HfSe₃", "family": "stacked monolayers of unlike semiconductors", "design": {"first": "HfSe3", "second": "Cu2WS4"}, "what": "The band offsets of one monolayer on another. The barrier for an electron is the second sheet's conduction edge less the first's, and for a hole the first's valence edge less the second's. Where a sheet's two faces are of different elements, the one named last faces the other sheet. A polar sheet's free structure may be given either way up. No sheet's stability was tested. Structures are Cartesian, in Å.", "method": "Each free sheet is relaxed in r²SCAN+rVV10 within its structure type, after a rough relaxation in PBEsol. Its band edges against the vacuum are HSE06's, with r²SCAN's shift by spin–orbit coupling. A slightly strained common cell, relaxed in r²SCAN+rVV10, adds the dipole that joining makes. It stands for a twisted or incommensurate stack, on which the spacing and binding depend. The sheets' mixing of states and screening of each other are left out, as are excitons, and an alloy is one ordered cell. All is in VASP, without spin polarisation.", "check_against_measurements": {"summary": "No barrier for electrons was scored against a measurement in this family. Five between dichalcogenides of Mo, W or Pt were missed by 0.07 eV on average (Baranowski 2017, Li 2021, Catanzaro 2023, Zhao 2024, Zhang 2025). The one that was found for another sheet, from MoS₂ into BN, is converted from two measurements for holes that disagree (Xing 2020, Huberich 2026), and the calculation is 1.3 eV under their mean. The barrier for holes failed its check, mostly through doubtful measurements that it missed by up to 2.8 eV, as from WSe₂ into SnS₂ (Zribi 2019). It was 0.4 to 0.5 eV too small into BN from three dichalcogenides (Ulstrup 2019, Sushko 2020, Magorrian 2022), and 0.4 too large from MoSe₂ into PbI₂ (Xiao 2020). From WS₂ into GaS it is 0.97 eV, against 0.58 for stoichiometric GaS and 0.92 for a sulphur-poor film (Lu 2021). The least change below is a guess from those misses. No binding energy was checked.", "properties": {"barrier for electrons": {"bar": "unchecked", "least_change_taken_as_resolved": "0.6 eV"}}, "failed": {"barrier for holes": "an error in a change of 1.12 eV, against a bar of 0.35 and 1.07 for predicting no change, mostly through three doubtful measurements among nine"}}, "first": {"name": "HfSe3", "formula": "HfSe3", "structure_type": "chains of trigonal prisms, like ZrSe₃", "edges_against_the_facing_vacuum_eV": {"r2SCAN": {"valence": -5.581, "conduction": -4.835}, "HSE06": {"valence": -5.812, "conduction": -4.623}, "HSE06_with_spin_orbit_shift": {"valence": -5.667, "conduction": -4.614}}, "edges_in_this_cell's_zone": ["Γ", "0.60 Å⁻¹ from Γ"], "gap_eV": 1.053, "least_direct_gap_eV": 1.245, "vacuum_rise_from_far_to_facing_side_eV": 0.0, "before_relaxing": {"symbols": ["Se", "Hf", "Se", "Se", "Hf", "Se", "Se", "Se"], "cell": [[3.7495, 0.0, 0.0], [0.0, 5.448172, 0.0], [0.0, 0.0, 20.192354]], "positions": [[2.812125, 4.730988, 7.0], [0.937375, 3.537263, 8.615598], [2.812125, 2.343537, 7.0], [2.812125, 3.537263, 10.597301], [2.812125, 0.813177, 11.576756], [0.937375, 0.813177, 9.595053], [0.937375, 5.067623, 13.192354], [0.937375, 2.006902, 13.192354]]}, "relaxed": {"symbols": ["Se", "Hf", "Se", "Se", "Hf", "Se", "Se", "Se"], "cell": [[3.722391, 0.0, 0.0], [0.0, 5.417273, 0.0], [0.0, 0.0, 20.156427]], "positions": [[2.791793, 4.696473, 7.0], [0.930598, 3.517202, 8.612925], [2.791793, 2.337931, 7.0], [2.791793, 3.517202, 10.576239], [2.791793, 0.808565, 11.543501], [0.930598, 0.808565, 9.580187], [0.930598, 5.046568, 13.156427], [0.930598, 1.987836, 13.156427]]}}, "second": {"name": "Cu2WS4", "formula": "Cu2WS4", "structure_type": "tetrahedra that share edges", "edges_against_the_facing_vacuum_eV": {"r2SCAN": {"valence": -5.864, "conduction": -4.085}, "HSE06": {"valence": -6.38, "conduction": -3.859}, "HSE06_with_spin_orbit_shift": {"valence": -6.376, "conduction": -3.891}}, "edges_in_this_cell's_zone": ["0.82 Å⁻¹ from Γ", "0.06 Å⁻¹ from Γ"], "gap_eV": 2.485, "least_direct_gap_eV": 2.894, "vacuum_rise_from_far_to_facing_side_eV": 0.0, "before_relaxing": {"symbols": ["Cu", "S", "S", "W", "S", "S", "Cu"], "cell": [[5.444, 0.0, 0.0], [0.0, 5.444, 0.0], [0.0, 0.0, 16.394408]], "positions": [[2.722, 0.0, 8.197204], [1.296216, 1.296216, 7.0], [4.147784, 1.296216, 9.394408], [0.0, 0.0, 8.197204], [1.296216, 4.147784, 9.394408], [4.147784, 4.147784, 7.0], [0.0, 2.722, 8.197204]]}, "relaxed": {"symbols": ["Cu", "S", "S", "W", "S", "S", "Cu"], "cell": [[5.394878, 0.0, 0.0], [0.0, 5.394878, 0.0], [0.0, 0.0, 16.58232]], "positions": [[2.697439, 0.0, 8.29116], [1.288428, 1.288428, 7.0], [4.10645, 1.288428, 9.58232], [0.0, 0.0, 8.29116], [1.288428, 4.10645, 9.58232], [4.10645, 4.10645, 7.0], [0.0, 2.697439, 8.29116]]}}, "alignment": "type I, with both carriers lowest in HfSe₃", "barriers_from_first_into_second_eV": {"electron": 0.761, "hole": 0.671}, "stack": {"principal_strains": [[0.0213, -0.0204], [0.0217, -0.02]], "spacing_A": 3.369, "rigid_binding_meV_per_A2": 13.31, "rise_of_second_sheet_by_the_dipole_eV": 0.038, "before_relaxing": {"symbols": ["Se", "Hf", "Se", "Se", "Hf", "Se", "Se", "Se", "Se", "Hf", "Se", "Se", "Hf", "Se", "Se", "Se", "Se", "Hf", "Se", "Se", "Hf", "Se", "Se", "Se", "Se", "Hf", "Se", "Se", "Hf", "Se", "Se", "Se", "Se", "Hf", "Se", "Se", "Hf", "Se", "Se", "Se", "Se", "Hf", "Se", "Se", "Hf", "Se", "Se", "Se", "Se", "Hf", "Se", "Se", "Hf", "Se", "Se", "Se", "Se", "Hf", "Se", "Se", "Hf", "Se", "Se", "Se", "Se", "Hf", "Se", "Se", "Hf", "Se", "Se", "Se", "Se", "Hf", "Se", "Se", "Hf", "Se", "Se", "Se", "Se", "Hf", "Se", "Se", "Hf", "Se", "Se", "Se", "Se", "Hf", "Se", "Se", "Hf", "Se", "Se", "Se", "Se", "Hf", "Se", "Se", "Hf", "Se", "Se", "Se", "Cu", "S", "S", "W", "S", "S", "Cu", "Cu", "S", "S", "W", "S", "S", "Cu", "Cu", "S", "S", "W", "S", "S", "Cu", "Cu", "S", "S", "W", "S", "S", "Cu", "Cu", "S", "S", "W", "S", "S", "Cu", "Cu", "S", "S", "W", "S", "S", "Cu", "Cu", "S", "S", "W", "S", "S", "Cu", "Cu", "S", "S", "W", "S", "S", "Cu", "Cu", "S", "S", "W", "S", "S", "Cu"], "cell": [[12.238794, 0.0, 0.0], [-6.664584, 21.429619, 0.0], [0.0, 0.0, 26.077747]], "positions": [[2.03077, 14.257567, 7.0], [3.117592, 16.158311, 8.612925], [0.951291, 16.410622, 7.0], [1.491031, 15.334095, 10.576239], [0.251317, 17.806743, 11.543501], [1.877878, 18.630959, 9.580187], [3.817566, 14.76219, 13.156427], [2.417618, 17.554432, 13.156427], [4.510197, 9.31227, 7.0], [5.597018, 11.213014, 8.612925], [3.430718, 11.465326, 7.0], [3.970457, 10.388798, 10.576239], [2.730744, 12.861447, 11.543501], [4.357305, 13.685663, 9.580187], [6.296992, 9.816893, 13.156427], [4.897044, 12.609135, 13.156427], [6.989623, 4.366973, 7.0], [8.076445, 6.267717, 8.612925], [5.910145, 6.520029, 7.0], [6.449884, 5.443501, 10.576239], [5.21017, 7.91615, 11.543501], [6.836731, 8.740366, 9.580187], [8.776419, 4.871596, 13.156427], [7.376471, 7.663838, 13.156427], [2.804466, 20.851296, 7.0], [10.555871, 1.32242, 8.612925], [8.389571, 1.574732, 7.0], [8.92931, 0.498205, 10.576239], [7.689597, 2.970853, 11.543501], [9.316158, 3.795069, 9.580187], [4.591262, 21.355918, 13.156427], [9.855897, 2.718541, 13.156427], [-1.222352, 12.609135, 7.0], [-0.135531, 14.509878, 8.612925], [-2.301831, 14.76219, 7.0], [-1.762091, 13.685662, 10.576239], [-3.001805, 16.158311, 11.543501], [-1.375244, 16.982527, 9.580187], [0.564443, 13.113757, 13.156427], [-0.835505, 15.905999, 13.156427], [1.257074, 7.663838, 7.0], [2.343896, 9.564582, 8.612925], [0.177596, 9.816894, 7.0], [0.717335, 8.740366, 10.576239], [-0.522378, 11.213015, 11.543501], [1.104182, 12.03723, 9.580187], [3.04387, 8.168461, 13.156427], [1.643922, 10.960703, 13.156427], [3.736501, 2.718541, 7.0], [4.823322, 4.619285, 8.612925], [2.657022, 4.871597, 7.0], [3.196762, 3.795069, 10.576239], [1.957048, 6.267718, 11.543501], [3.583609, 7.091934, 9.580187], [5.523296, 3.223164, 13.156427], [4.123348, 6.015406, 13.156427], [-0.448656, 19.202864, 7.0], [0.638165, 21.103607, 8.612925], [-1.528135, 21.355919, 7.0], [-0.988396, 20.279391, 10.576239], [4.436475, 1.322421, 11.543501], [6.063035, 2.146637, 9.580187], [1.338139, 19.707486, 13.156427], [6.602775, 1.070109, 13.156427], [7.763319, 10.960702, 7.0], [-3.388653, 12.861446, 8.612925], [6.68384, 13.113758, 7.0], [7.22358, 12.03723, 10.576239], [5.983866, 14.509879, 11.543501], [-4.628367, 15.334095, 9.580187], [-2.688679, 11.465325, 13.156427], [-4.088627, 14.257567, 13.156427], [10.242746, 6.015406, 7.0], [-0.909227, 7.916149, 8.612925], [9.163267, 8.168461, 7.0], [9.703006, 7.091933, 10.576239], [8.463293, 9.564582, 11.543501], [-2.14894, 10.388798, 9.580187], [-0.209253, 6.520028, 13.156427], [-1.609201, 9.31227, 13.156427], [0.483379, 1.070109, 7.0], [1.5702, 2.970853, 8.612925], [-0.5961, 3.223165, 7.0], [-0.056361, 2.146637, 10.576239], [-1.296074, 4.619286, 11.543501], [0.330486, 5.443501, 9.580187], [2.270174, 1.574732, 13.156427], [0.870226, 4.366974, 13.156427], [-3.701779, 17.554431, 7.0], [-2.614957, 19.455175, 8.612925], [-4.781257, 19.707487, 7.0], [-4.241518, 18.630959, 10.576239], [-5.481231, 21.103608, 11.543501], [2.809913, 0.498205, 9.580187], [-1.914983, 18.059054, 13.156427], [-3.314931, 20.851296, 13.156427], [5.283893, 15.905999, 7.0], [6.370714, 17.806743, 8.612925], [4.204414, 18.059055, 7.0], [4.744153, 16.982527, 10.576239], [3.50444, 19.455176, 11.543501], [5.131001, 20.279392, 9.580187], [7.070688, 16.410622, 13.156427], [5.67074, 19.202864, 13.156427], [5.318633, 3.741603, 17.786587], [5.956924, 1.982412, 19.077747], [3.439134, 3.226166, 16.495427], [7.728687, 2.551069, 17.786587], [-2.065031, 20.924522, 16.495427], [2.081763, 0.738657, 19.077747], [6.429397, 0.17, 17.786587], [3.097105, 10.88481, 17.786587], [3.735396, 9.125618, 19.077747], [1.217606, 10.369373, 16.495427], [5.507159, 9.694275, 17.786587], [2.378024, 6.638109, 16.495427], [-0.139765, 7.881863, 19.077747], [4.207869, 7.313206, 17.786587], [0.498526, 6.122672, 17.786587], [1.136817, 4.36348, 19.077747], [-1.380973, 5.607235, 16.495427], [2.908579, 4.932138, 17.786587], [-0.220555, 1.875971, 16.495427], [9.500449, 3.119726, 19.077747], [1.60929, 2.551069, 17.786587], [10.13874, 1.360534, 17.786587], [4.112447, 21.030962, 19.077747], [8.259241, 0.845097, 16.495427], [0.31, 0.17, 17.786587], [2.755076, 18.543453, 16.495427], [0.237286, 19.787207, 19.077747], [4.58492, 19.21855, 17.786587], [0.875577, 18.028016, 17.786587], [1.513868, 16.268824, 19.077747], [-1.003922, 17.512579, 16.495427], [3.285631, 16.837482, 17.786587], [0.156497, 13.781315, 16.495427], [-2.361293, 15.02507, 19.077747], [1.986341, 14.456413, 17.786587], [-1.723002, 13.265878, 17.786587], [-1.084711, 11.506687, 19.077747], [-3.602501, 12.750441, 16.495427], [0.687051, 12.075344, 17.786587], [-2.442083, 9.019178, 16.495427], [7.278921, 10.262932, 19.077747], [-0.612238, 9.694275, 17.786587], [7.917212, 8.503741, 17.786587], [8.555503, 6.744549, 19.077747], [6.037713, 7.988304, 16.495427], [-1.911528, 7.313206, 17.786587], [7.198132, 4.25704, 16.495427], [4.680342, 5.500795, 19.077747], [9.027976, 4.932138, 17.786587], [-3.94453, 20.409085, 17.786587], [-3.306239, 18.649893, 19.077747], [-5.824029, 19.893648, 16.495427], [-1.534476, 19.21855, 17.786587], [-4.663611, 16.162384, 16.495427], [5.057393, 17.406139, 19.077747], [-2.833766, 16.837482, 17.786587], [5.695684, 15.646947, 17.786587], [6.333975, 13.887756, 19.077747], [3.816186, 15.13151, 16.495427], [-4.133056, 14.456413, 17.786587], [4.976604, 11.400246, 16.495427], [2.458814, 12.644001, 19.077747], [6.806448, 12.075344, 17.786587]]}, "relaxed": {"symbols": ["Se", "Hf", "Se", "Se", "Hf", "Se", "Se", "Se", "Se", "Hf", "Se", "Se", "Hf", "Se", "Se", "Se", "Se", "Hf", "Se", "Se", "Hf", "Se", "Se", "Se", "Se", "Hf", "Se", "Se", "Hf", "Se", "Se", "Se", "Se", "Hf", "Se", "Se", "Hf", "Se", "Se", "Se", "Se", "Hf", "Se", "Se", "Hf", "Se", "Se", "Se", "Se", "Hf", "Se", "Se", "Hf", "Se", "Se", "Se", "Se", "Hf", "Se", "Se", "Hf", "Se", "Se", "Se", "Se", "Hf", "Se", "Se", "Hf", "Se", "Se", "Se", "Se", "Hf", "Se", "Se", "Hf", "Se", "Se", "Se", "Se", "Hf", "Se", "Se", "Hf", "Se", "Se", "Se", "Se", "Hf", "Se", "Se", "Hf", "Se", "Se", "Se", "Se", "Hf", "Se", "Se", "Hf", "Se", "Se", "Se", "Cu", "S", "S", "W", "S", "S", "Cu", "Cu", "S", "S", "W", "S", "S", "Cu", "Cu", "S", "S", "W", "S", "S", "Cu", "Cu", "S", "S", "W", "S", "S", "Cu", "Cu", "S", "S", "W", "S", "S", "Cu", "Cu", "S", "S", "W", "S", "S", "Cu", "Cu", "S", "S", "W", "S", "S", "Cu", "Cu", "S", "S", "W", "S", "S", "Cu", "Cu", "S", "S", "W", "S", "S", "Cu"], "cell": [[12.238794, 0.0, 0.0], [-6.664584, 21.429619, 0.0], [0.0, 0.0, 26.130193]], "positions": [[2.025046, 14.279088, 7.000876], [3.11793, 16.158181, 8.629096], [0.957153, 16.388093, 7.001471], [1.490154, 15.335191, 10.60578], [0.247746, 17.807839, 11.541859], [1.875788, 18.631828, 9.563331], [3.816027, 14.742621, 13.13138], [2.408775, 17.569769, 13.159394], [4.503359, 9.332576, 7.000513], [5.597891, 11.212407, 8.629149], [3.437548, 11.44328, 7.001006], [3.973135, 10.387184, 10.607252], [2.734053, 12.859129, 11.52266], [4.35994, 13.684907, 9.551634], [6.306907, 9.792808, 13.181419], [4.89663, 12.639024, 13.165768], [6.983931, 4.388942, 7.002473], [8.07694, 6.268008, 8.631818], [5.916315, 6.498215, 7.001998], [6.450905, 5.443466, 10.610351], [5.214593, 7.916586, 11.545983], [6.837584, 8.740013, 9.564759], [8.786952, 4.855065, 13.172997], [7.382713, 7.686671, 13.168296], [2.796492, 20.873535, 7.001445], [10.555262, 1.322347, 8.63282], [8.395004, 1.553869, 7.002139], [8.928708, 0.498777, 10.611533], [7.689924, 2.969578, 11.547185], [9.31706, 3.794564, 9.569898], [4.594799, 21.328008, 13.189338], [9.846376, 2.740653, 13.191213], [-1.227239, 12.630883, 7.001509], [-0.135834, 14.509831, 8.63004], [-2.295702, 14.740037, 7.000868], [-1.762208, 13.685401, 10.608265], [-3.00249, 16.156659, 11.535697], [-1.373858, 16.982448, 9.561996], [0.572022, 13.092054, 13.140708], [-0.841482, 15.927973, 13.176035], [1.250657, 7.684155, 7.002086], [2.34447, 9.56418, 8.630529], [0.184358, 9.794494, 7.001372], [0.71863, 8.739275, 10.609343], [-0.518533, 11.213852, 11.529773], [1.103771, 12.03639, 9.553009], [3.056453, 8.152369, 13.179818], [1.654186, 10.984882, 13.139613], [3.729499, 2.741522, 7.002432], [4.823397, 4.619322, 8.633375], [2.662267, 4.85114, 7.002888], [3.196328, 3.796748, 10.613074], [1.96152, 6.266713, 11.549305], [3.585264, 7.091619, 9.569537], [5.528845, 3.202496, 13.176838], [4.120491, 6.039938, 13.186507], [-0.456295, 19.224362, 7.002626], [0.638025, 21.103654, 8.632416], [-1.521883, 21.334914, 7.00245], [-0.98846, 20.280121, 10.610063], [4.432345, 1.323884, 11.545392], [6.062976, 2.146386, 9.568621], [1.341962, 19.681287, 13.188499], [6.588693, 1.088245, 13.177035], [7.757956, 10.981925, 7.0], [-3.387959, 12.861136, 8.630282], [6.691073, 13.091951, 7.001835], [7.22394, 12.036238, 10.607096], [5.986152, 14.507051, 11.527441], [-4.626575, 15.334021, 9.556384], [-2.677472, 11.440461, 13.177076], [-4.094478, 14.288159, 13.170504], [10.237423, 6.036531, 7.002078], [-0.908312, 7.915911, 8.632124], [9.17113, 8.146903, 7.002077], [9.703784, 7.09019, 10.608858], [8.465767, 9.566154, 11.540569], [-2.150599, 10.388698, 9.561357], [-0.196706, 6.505014, 13.17286], [-1.600944, 9.334321, 13.150538], [0.477261, 1.092315, 7.002744], [1.569825, 2.971263, 8.633725], [-0.5901, 3.201573, 7.002866], [-0.057692, 2.147125, 10.613205], [-1.293093, 4.617818, 11.548932], [0.332847, 5.443255, 9.570227], [2.274029, 1.550885, 13.187308], [0.863177, 4.391613, 13.196475], [-3.706828, 17.577144, 7.001706], [-2.614933, 19.455726, 8.632319], [-4.774842, 19.68641, 7.002594], [-4.241905, 18.632133, 10.608118], [-5.489062, 21.106644, 11.542197], [2.80801, 0.498871, 9.56646], [-1.916639, 18.035837, 13.16323], [-3.333303, 20.865354, 13.16157], [5.278948, 15.927756, 7.000304], [6.371166, 17.806595, 8.630121], [4.211363, 18.037164, 7.001033], [4.743077, 16.983839, 10.605003], [3.497505, 19.458056, 11.541139], [5.127772, 20.280231, 9.563887], [7.062963, 16.393135, 13.135272], [5.653233, 19.212422, 13.152642], [5.314383, 3.741283, 17.778172], [5.986891, 1.997794, 19.113992], [3.447296, 3.200847, 16.521414], [7.7283, 2.551044, 17.827996], [-2.068633, 20.947995, 16.52867], [2.053027, 0.731044, 19.118855], [6.423739, 0.175209, 17.783105], [3.091446, 10.884416, 17.785254], [3.759337, 9.138834, 19.12212], [1.215607, 10.337169, 16.548422], [5.502392, 9.692062, 17.840845], [2.358568, 6.658733, 16.526149], [-0.173156, 7.866175, 19.118006], [4.19248, 7.316271, 17.783328], [0.499799, 6.124776, 17.785812], [1.170214, 4.372126, 19.117821], [-1.370929, 5.575776, 16.531819], [2.906708, 4.929667, 17.829179], [-0.2276, 1.907161, 16.526849], [9.468217, 3.103276, 19.115796], [1.612195, 2.553753, 17.784544], [10.138128, 1.354253, 17.779938], [4.148478, 21.045707, 19.116099], [8.272044, 0.818462, 16.527092], [0.313908, 0.175074, 17.83138], [2.752133, 18.576949, 16.546023], [0.212586, 19.781799, 19.119375], [4.593697, 19.217186, 17.790198], [0.876147, 18.030977, 17.787296], [1.540739, 16.286672, 19.123854], [-0.986485, 17.483915, 16.546205], [3.287239, 16.841576, 17.847054], [0.139277, 13.810864, 16.552873], [-2.387469, 15.013135, 19.128403], [1.97506, 14.461778, 17.791958], [-1.721128, 13.268437, 17.796774], [-1.056125, 11.51676, 19.130193], [-3.588844, 12.721278, 16.545508], [0.684833, 12.074396, 17.847715], [-2.462063, 9.047838, 16.542379], [7.247564, 10.244865, 19.119698], [-0.616943, 9.694313, 17.797923], [7.910605, 8.4942, 17.786057], [8.585405, 6.751217, 19.11914], [6.034389, 7.961889, 16.533761], [-1.914758, 7.309881, 17.833109], [7.186275, 4.282812, 16.526721], [4.647515, 5.489471, 19.111377], [9.030971, 4.926584, 17.784756], [-3.934596, 20.419045, 17.788566], [-3.272297, 18.665494, 19.121592], [-5.801619, 19.868929, 16.539226], [-1.529823, 19.221247, 17.840114], [-4.667437, 16.191235, 16.553693], [5.032014, 17.393873, 19.125801], [-2.826194, 16.839962, 17.797754], [5.695843, 15.64024, 17.792457], [6.363622, 13.895097, 19.123426], [3.825158, 15.105964, 16.551858], [-4.130434, 14.454336, 17.848388], [4.962357, 11.423159, 16.539082], [2.432026, 12.633993, 19.120156], [6.80943, 12.069668, 17.787618]]}}, "run_times": ["r²SCAN+rVV10 relaxation of a free sheet in VASP, on 9×6 k-points (8 atoms): 1,278 s on 16 vCPUs (Intel Xeon).", "r²SCAN and HSE06 bands of a free sheet in VASP, on 12×10 k-points (8 atoms): 581 s on 60 vCPUs (AMD EPYC).", "r²SCAN bands of a free sheet with spin–orbit coupling in VASP, on 12×10 k-points (8 atoms): 486 s on 60 vCPUs (Intel Xeon).", "r²SCAN+rVV10 relaxation of a free sheet in VASP, on 6×6 k-points (7 atoms): 570 s on 16 vCPUs (AMD EPYC).", "r²SCAN and HSE06 bands of a free sheet in VASP, on 10×10 k-points (7 atoms): 1,432 s on 16 vCPUs (AMD EPYC).", "r²SCAN bands of a free sheet with spin–orbit coupling in VASP, on 20×20 k-points (7 atoms): 1,313 s on 16 vCPUs (Intel Xeon).", "r²SCAN+rVV10 search for the stack's spacing in VASP, on 2×1 k-points (167 atoms): 4,085 s on 60 vCPUs (Intel Xeon).", "r²SCAN+rVV10 relaxation of the stack in VASP, on 2×1 k-points, 2 runs (167 atoms): 6,690 to 10,580 s each on 60 vCPUs (AMD EPYC).", "r²SCAN+rVV10 energy and dipole of the stack in VASP, on 2×1 k-points (167 atoms): 8,331 s on 60 vCPUs (AMD EPYC).", "r²SCAN+rVV10 energy and dipole of the stack's lower sheet in VASP, on 2×1 k-points (104 atoms): 1,736 s on 60 vCPUs (AMD EPYC).", "r²SCAN+rVV10 energy and dipole of the stack's upper sheet in VASP, on 2×1 k-points (63 atoms): 1,199 s on 60 vCPUs (AMD EPYC)."]}